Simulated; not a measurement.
{"formula": "SiP2O7", "space_group": "P6_3/m", "property": "vacancy", "of": {"defect": "P vacancy", "charge": 0}, "method": {"name": "r²SCAN supercell, relaxed in a fixed cell", "program": "dft", "known_error": "In 25 pure metals the vacancy's energy was 0.3 eV from the measured one on average and up to 1.1 eV off, and five vacancies other than O's in compounds with a gap were 0.2 to 1.1 eV too low; no alloy or metallic compound was checked, and of magnetic compounds only two oxides, whose O vacancies were 0.3 and 0.9 eV too high."}, "notes": ["It is in a supercell of 140 atoms that repeats every 12.0 Å.", "In the compound the chemical potential of P is at most its element's, and wherever it is lower, the vacancy costs less by as much.", "Only the neutral defect was calculated, though in a crystal with a gap a charged one may cost less.", "The remaining notes are on the crystal's structure and ground state.", "A real form can lie above another if it is made at high pressure or temperature. DFT can also misrank two forms, as r²SCAN puts rutile above anatase, and hcp Co above bcc.", "The gap in r²SCAN is typically 20 to 30% too narrow, by our tests."], "values": {"formation_energy_with_its_atom_put_in_its_element_eV": 12.26, "the_same_with_no_atom_moved_eV": 15.96, "element_as": "black P (space group Cmce; measured enthalpies usually start from red P or else from white P, which lies higher)", "change_of_net_moment_muB": 1.0}, "structure": {"cell": {"a": 4.718, "c": 12.032}, "sites": [["Si", "2b", 0, 0, 0], ["P", "4f", "1/3", "2/3", 0.12], ["O", "2c", "1/3", "2/3", 0.25], ["O", "12i", 0.0637, 0.3298, 0.086]], "relaxed_in": "r²SCAN", "starting_structure": "a measured one from the Crystallography Open Database"}, "ground_state": {"method": "r²SCAN", "program": "dft", "energy_above_hull_meV_per_atom": 6, "magnetic_order": "none"}, "notes_on_the_results": {"notes": ["Relaxing moves the nearest atoms: 4 O by between 0.67 Å inwards and 0.12 Å outwards. That counts only the distance from the site, and the whole move is up to 1.63 Å. The distances that shorten by 0.4 Å or more, to under 3.6 Å, are 2 O–O from 2.52 to 1.35 Å, 1 O–Si from 3.48 to 2.77 Å, 1 O–Si from 4.08 to 2.80 Å, 1 O–O from 3.91 to 2.60 Å, 1 O–P from 4.82 to 3.42 Å, 1 O–O from 4.72 to 3.26 Å and 2 more, which may include new bonds.", "The crystal's gap in r²SCAN is 6.99 eV, and the vacancy leaves 3.0 electrons in it, about 0.6 eV above the valence band, and 4.0 electrons in it, about 1.7 eV above the valence band, and 1.0 empty states in it, about 2.5 eV above the valence band, and 1.0 empty states in it, about 6.5 eV above the valence band. Further empty levels lie down to about 0.2 eV under the conduction band, and further filled levels lie up to about 0.1 eV above the valence band.", "A learned potential (PET-OMat) gave DFT its first guess. It also pushed the atoms around this vacancy to look for other minima, and the lowest that it reached in that way led DFT to the form that counts. Such a search can miss a still lower one. Five further starting structures for DFT had a new bond or two between the vacancy's anions, or one anion moved into the empty site. Those gave no clearly lower form. Also relaxed: the same site from a starting structure with bonded anions, 1.81 eV higher (its largest move is O's 1.72 Å, its shortest new contact is O–O at 1.34 Å and its highest filled level lies about 2.3 eV above the valence band); the same site from a starting structure with an anion in the empty site, 3.69 eV higher (its largest move is O's 1.66 Å, its shortest new contact is O–O at 1.44 Å and its highest filled level lies about 2.6 eV above the valence band); the same site from the undistorted crystal, 4.83 eV higher (its largest move is O's 0.55 Å, its shortest new contact is O–O at 1.62 Å and its highest filled level lies about 2.3 eV above the valence band).", "The remaining notes are on the crystal's structure and ground state.", "The crystal's relaxation began in space group P6_3 with 20 atoms in the primitive cell, and ended within 0.03 Å of the higher symmetry of space group P6_3/m.", "The crystal lies 6 meV per atom above another structure of this formula, a measured one (COD 8103663) in space group P2_1/c."]}, "run_times": {"this_property": ["The learned potential PET-OMat, relaxations of a supercell with a vacancy (139 atoms, 1 defect position): 4.8 min on 16 vCPUs (AMD EPYC).", "r²SCAN relaxation in a fixed cell, 15 runs (2×2×2 k-mesh): from 67 s (140 atoms, 7 steps) to 3.7 min (139 atoms, 22 steps) on 16 vCPUs, summing to 35 min.", "r²SCAN single point, 16 runs (139 atoms, spin-polarised): from 45 s (2×2×2 k-mesh) to 3.2 min (3×3×3 k-mesh) on 16 vCPUs, summing to 23 min.", "r²SCAN single point, 2 runs (20 atoms): 8 s (56 k-points) and 13 s (189 k-points) on 4 vCPUs (AMD EPYC).", "Together these used 17 vCPU-hours.", "Its runs, timed or not, include those on the perfect crystal, but not any shared ones behind its element's energy."]}}